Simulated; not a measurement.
{"formula": "SrV2O6", "space_group": "C2/m", "property": "point defect", "of": {"defect": "Mo on V's site"}, "method": {"name": "DD-RSH-CAM supercell at one k-point, with the atoms held where r²SCAN left them after a search in PBEsol, and corrected for its size", "program": "VASP 6.6.1, with our DFT code for the band gap and the permittivities, and pydefect 0.10.1 for the correction", "known_error": "Seventeen donors' levels were 0.19 eV from measured ones on average, but the six deeper than 0.1 eV were 0.4 off and the worst 1.7."}, "notes": ["Charges from +1 to −1 were calculated, in a supercell of 72 atoms whose images lie 9.8 Å apart. There, at one mean-value k-point, away from Γ, VASP relaxed eleven defect structures with PBEsol, and then, with r²SCAN, the best at each charge that the defect held. A relaxation stops, often at its first step in the second functional, once it is predicted to gain under 4 meV more in the first or 8 meV in the second, and that gain is counted. One that runs out of steps may have up to 50 meV left. The size correction (after Kumagai and Oba) uses a static permittivity of 9 to 32 by axis.", "Only the nearest neighbours are listed, so longer bonds may be left out.", "The remaining notes are on the crystal's structure and ground state.", "In our tests on thirteen oxides of pentavalent V, the gap in r²SCAN was from 13% narrower than the measured one to 30% wider, and more often wider."], "caution": "Some of these results are doubtful; see the notes after them.", "values": {"host_band_gap_eV": 5.3, "stable_charges": [1, 0], "transition_levels": [{"charges": "+1/0", "above_valence_band_eV": 2.96, "below_conduction_band_eV": 2.34}]}, "structure": {"cell": {"a": 9.298, "b": 3.635, "c": 7.397, "beta": 109.35}, "sites": [["Sr", "2a", 0, 0, 0], ["V", "4i", 0.1858, 0, 0.6307], ["O", "4i", 0.0244, 0, 0.6794], ["O", "4i", 0.3019, 0, 0.4355], ["O", "4i", 0.3184, 0, 0.8488]], "relaxed_in": "r²SCAN", "starting_structure": "a calculated one from the Alexandria database"}, "ground_state": {"method": "r²SCAN", "program": "our DFT code", "energy_above_hull_meV_per_atom": 33, "magnetic_order": "none"}, "notes_on_the_results": {"notes": ["The perfect crystal gains by a distortion that a defect or a carrier set off in another calculation, so it is probably unstable at 0 K, and these numbers are for the undistorted form.", "VASP then ran DD-RSH-CAM on three of the defect's structures and on the perfect cell, with the atoms held. Those are the states that were stable in r²SCAN or might become so, with any other spin that lay lowest in PBEsol but that neither of the two could hold, and the hybrid hasn't tested any other charge. The valence-band top is the perfect cell's highest level, moved by r²SCAN's step from its k-point to the true top, and the gap of 5.3 eV is DD-RSH-CAM's by our DFT code. DD-RSH-CAM's share of exact exchange falls from 100% at short range to 22% at long range, which is the inverse of the crystal's electronic permittivity, and is half way between at 0.3 Å. Where a band edge is made of d levels whose shell isn't full, DD-RSH-CAM's gap can be far too wide: by 1 to 3 eV in the monoxides from MnO to NiO (Liu et al., 2020, J. Phys.: Condens. Matter 32, 015502). In our tests it is 0.7 eV too wide in TiO₂, whose shell is empty, and in LiCoO₂, whose cobalt has no moment, it is 6.5 eV where HSE06 gives 4.2.", "As the Fermi level rises through the gap, the defect's charge goes from +1 to 0. (+1/0) lies 2.96 eV above the valence-band top and 2.34 eV below the conduction-band bottom. No negative state was found to be stable in the gap.", "Counting from the valence-band top, the study from r²SCAN's energies, in HSE06's gap of 4.0 eV, has (+1/0) at 3.15 eV. That puts (+1/0) 0.85 eV below HSE06's conduction-band bottom.", "At a charge of +1, it has 4 O at 1.74 to 1.89 Å, where V had 4 O at 1.66 to 1.90 Å. At a charge of 0, with one unpaired electron and 86% of the atoms' spin on one V, it has 5 O at 1.73 to 2.09 Å, where V had 4 O at 1.66 to 1.90 Å.", "At a charge of 0, DD-RSH-CAM leaves a force of 2.6 eV/Å, net of any in the perfect cell, on an atom, so that state might gain up to some tenths of an eV by relaxing.", "Where Mo has a partly filled d or f shell, its levels are less sure, since its structures and spins come from semilocal functionals, and a hybrid too can misplace such a shell. At a charge of −1 the extra electrons spread widely from each of the search's usual starting structures that settled in PBEsol, whose conduction band lies too low. A DX centre isn't ruled out.", "The remaining notes are on the crystal's structure and ground state.", "The crystal lies 33 meV per atom above another structure of this formula, a measured one (COD 1540209) in space group Pnma."]}, "run_times": {"this_property": ["Our DFT code, r²SCAN DFPT permittivity and Born charges with their ground state (9 atoms, 120 k-points, further k-points of its own for the field's response): 13 s on 16 vCPUs (Intel Xeon).", "Our DFT code, RPA@r²SCAN dielectric matrix at one q-point with its ground state (9 atoms, 9 k-points, 1,058 empty bands, 150 eV screening cutoff): 19 s on 16 vCPUs (Intel Xeon).", "Our DFT code, DD-RSH-CAM single point (9 atoms, 100 k-points): 54 s on 16 vCPUs (Intel Xeon).", "Our DFT code, DD-RSH-CAM's screened stand-in single point with band energies (9 atoms, 100 k-points, bands at 2 k-points): 74 s on 16 vCPUs (Intel Xeon).", "Our DFT code, r²SCAN single point (9 atoms, 100 k-points): 10 s on 4 vCPUs (Intel Xeon).", "Our DFT code, HSE06 single point with band energies (9 atoms, 100 k-points, bands at 2 k-points): 44 s on 16 vCPUs (AMD EPYC).", "Our DFT code, r²SCAN single point with band energies (9 atoms, 192 k-points, bands at 4 k-points): 12 s on 4 vCPUs (Intel Xeon).", "Our DFT code, r²SCAN DFPT Γ-point phonons, permittivity and Born charges with their ground state (9 atoms, 120 k-points, further k-points of its own for the field's response): 17 s on 16 vCPUs (AMD EPYC).", "pydefect, finite-size charge corrections, 12 runs: 2 s each on 4 vCPUs (Intel Xeon), summing to 24 s.", "Its runs, timed or not, include those on the perfect crystal, and the semilocal search for the defect's structures."]}}